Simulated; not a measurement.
{"material": "amorphous HfSiO₄ on monolayer MoS₂", "family": "amorphous insulators on monolayer channels", "design": {"channel": "MoS2", "host": "Hf", "guest": "Si", "share": 0.5, "nitrogen": 0}, "what": "one cell of amorphous HfSiO₄", "formula": "Hf18O72Si18", "method": "Quenched from the melt with the learned potential PET-MAD, which also gave the vibrations, and relaxed with its cell in r²SCAN (our DFT code). The gap with vibrations is from one snapshot, so its difference from the gap at rest is noisy. A gap is at Γ. It passes over one filled level for every 20 anions, and up to as many empty ones that are spread over fewer than ten atoms. The optical permittivity is from r²SCAN in VASP.", "check_against_measurements": {"summary": "This method failed its check, against 20 barriers for holes by photoemission on MoS₂ and WS₂ of one or more layers. A change of insulator was 1.31 eV off (root mean square), where 0.5 was allowed and predicting no change gives 1.28. The values were 1.0 eV off, and the worst, one each of TiO₂ and ZnO, 2.5 eV. Three changes of channel on silica were 0.95 eV off, against 0.57. Six conduction edges by internal photoemission were from 0.4 eV too low to 1.4 eV too high. These figures are from before hydrogen was tethered to the anions in the melt. The channel's gap, which the barrier for electrons subtracts, is unchecked, as are the density, the permittivity and the bonds.", "properties": {}}, "caveats": ["By our own rule, a cell is partly crystallised if its cations' strongest Bragg peak is over half a perfect crystal's. Glassy ones have 0.15 to 0.4 of it, and some lie between.", "The hybrid's gaps of these glasses can miss those of real films by about 2 eV either way. Silica's is 9.9 eV against a measured 8.9 (Afanas'ev and Stesmans, 2000)."], "quench_ps": 13.8, "partly_crystallised": false, "density_g_cm3": 5.406, "optical_permittivity_zz": 3.015, "gap_ev": {"r2scan": 5.125, "hse06": 6.251, "dielectric_dependent_pbe0": 7.815, "dielectric_dependent_pbe0_with_vibrations": 7.986}, "cations": {"Hf": {"anions_around": 5.944, "median_bond_angstrom": 2.087}, "Si": {"anions_around": 4.0, "median_bond_angstrom": 1.622}}, "largest_force_left_ev_angstrom": 0.033, "structure_from_learned_potential": {"lattice_angstrom": [[11.573, 0.0, 0.0], [0.0, 11.573, 0.0], [0.0, 0.0, 11.573]], "sites_fractional": [["Si", 0.6299, 0.6557, 0.2128], ["Hf", 0.8896, 0.6037, 0.1482], ["Si", 0.8905, 0.4114, 0.3943], ["O", 0.3202, 0.7864, 0.4408], ["Hf", 0.976, 0.0246, 0.6735], ["O", 0.6326, 0.5164, 0.2176], ["Hf", 0.6703, 0.639, 0.68], ["O", 0.7465, 0.1012, 0.5188], ["O", 0.7158, 0.5563, 0.8199], ["O", 0.1907, 0.8932, 0.8958], ["O", 0.5584, 0.764, 0.706], ["Si", 0.5539, 0.8805, 0.6291], ["O", 0.5282, 0.1888, 0.7716], ["O", 0.9483, 0.0321, 0.2678], ["O", 0.7263, 0.2118, 0.2773], ["O", 0.0589, 0.3559, 0.7236], ["O", 0.2744, 0.1444, 0.1534], ["O", 0.6093, 0.9872, 0.7064], ["Hf", 0.2111, 0.2419, 0.0161], ["Si", 0.2796, 0.6553, 0.4238], ["Hf", 0.3143, 0.2685, 0.2707], ["Hf", 0.971, 0.0747, 0.9954], ["O", 0.8639, 0.2077, 0.002], ["O", 0.1437, 0.0233, 0.7142], ["Si", 0.7382, 0.2319, 0.9513], ["O", 0.8091, 0.7694, 0.7746], ["O", 0.504, 0.0934, 0.0275], ["Hf", 0.8075, 0.8665, 0.9174], ["Si", 0.3447, 0.4335, 0.5233], ["O", 0.6234, 0.8588, 0.5117], ["O", 0.5868, 0.6966, 0.0821], ["O", 0.626, 0.8996, 0.1637], ["O", 0.4206, 0.915, 0.5995], ["O", 0.5526, 0.7211, 0.3084], ["O", 0.7627, 0.7082, 0.2338], ["Si", 0.6402, 0.3995, 0.517], ["O", 0.8075, 0.5109, 0.0308], ["Si", 0.0622, 0.434, 0.8457], ["O", 0.398, 0.284, 0.9756], ["Si", 0.568, 0.8341, 0.0549], ["Si", 0.2164, 0.0145, 0.832], ["O", 0.9186, 0.8801, 0.6103], ["O", 0.2447, 0.0013, 0.4934], ["O", 0.067, 0.1823, 0.1032], ["O", 0.5485, 0.3562, 0.4168], ["Si", 0.5005, 0.2271, 0.0585], ["Si", 0.1583, 0.1096, 0.4895], ["O", 0.3109, 0.7025, 0.8136], ["O", 0.1899, 0.2126, 0.5774], ["O", 0.3134, 0.3648, 0.4079], ["O", 0.2889, 0.5875, 0.9924], ["Si", 0.3547, 0.9176, 0.4752], ["O", 0.6092, 0.5214, 0.5745], ["O", 0.1731, 0.9092, 0.2687], ["O", 0.9368, 0.9733, 0.853], ["O", 0.671, 0.3092, 0.6166], ["O", 0.7546, 0.9542, 0.3309], ["O", 0.1843, 0.1659, 0.3595], ["O", 0.6305, 0.8862, 0.9359], ["O", 0.3984, 0.4895, 0.8183], ["O", 0.0243, 0.0775, 0.5077], ["Hf", 0.8349, 0.1243, 0.3753], ["O", 0.8985, 0.4884, 0.2783], ["O", 0.7478, 0.4133, 0.4203], ["Hf", 0.5922, 0.8844, 0.3457], ["Si", 0.2926, 0.5706, 0.8499], ["Hf", 0.0706, 0.5505, 0.5962], ["O", 0.8338, 0.9834, 0.0573], ["O", 0.1606, 0.5313, 0.8052], ["O", 0.0492, 0.5613, 0.1085], ["O", 0.924, 0.2765, 0.3872], ["O", 0.6963, 0.1197, 0.8771], ["O", 0.4232, 0.3638, 0.6138], ["Hf", 0.2917, 0.7823, 0.9646], ["Si", 0.7999, 0.4768, 0.896], ["Hf", 0.2076, 0.5534, 0.1433], ["O", 0.1507, 0.112, 0.9155], ["O", 0.2427, 0.3759, 0.1604], ["O", 0.267, 0.613, 0.291], ["O", 0.0645, 0.947, 0.0899], ["O", 0.9596, 0.4719, 0.5013], ["O", 0.9844, 0.7751, 0.2197], ["O", 0.8684, 0.1488, 0.7117], ["O", 0.4334, 0.8551, 0.0206], ["O", 0.9349, 0.4862, 0.8491], ["O", 0.1884, 0.7474, 0.1051], ["Hf", 0.7035, 0.1517, 0.6744], ["Hf", 0.1148, 0.067, 0.2273], ["Hf", 0.5265, 0.0375, 0.8653], ["Si", 0.1818, 0.3111, 0.6711], ["O", 0.1135, 0.3702, 0.9552], ["O", 0.2631, 0.2801, 0.7796], ["O", 0.2178, 0.4321, 0.6], ["O", 0.1543, 0.6382, 0.4848], ["O", 0.4436, 0.9656, 0.3772], ["O", 0.8515, 0.7598, 0.0374], ["Hf", 0.6336, 0.3513, 0.2699], ["Hf", 0.4272, 0.3244, 0.7809], ["O", 0.6344, 0.275, 0.045], ["O", 0.7501, 0.3468, 0.8712], ["Hf", 0.8373, 0.8824, 0.1973], ["O", 0.3558, 0.0299, 0.8313], ["Si", 0.8881, 0.7541, 0.6573], ["Si", 0.1029, 0.836, 0.1731], ["O", 0.0027, 0.6779, 0.6805], ["O", 0.4789, 0.2717, 0.1955], ["O", 0.8016, 0.6776, 0.579], ["O", 0.3669, 0.5677, 0.4948]]}, "structure_after_r2scan": {"lattice_angstrom": [[11.425, -0.181, -0.366], [-0.181, 11.407, 0.082], [-0.366, 0.082, 11.493]], "sites_fractional": [["Si", 0.6227, 0.6555, 0.2212], ["Hf", 0.8752, 0.5934, 0.1388], ["Si", 0.8864, 0.4052, 0.3882], ["O", 0.3464, 0.8015, 0.4414], ["Hf", 0.958, 0.0229, 0.6711], ["O", 0.6088, 0.5162, 0.2293], ["Hf", 0.6582, 0.6338, 0.6659], ["O", 0.8127, 0.1013, 0.5772], ["O", 0.6995, 0.5359, 0.805], ["O", 0.184, 0.8925, 0.8876], ["O", 0.5552, 0.7655, 0.6951], ["Si", 0.5655, 0.8928, 0.6335], ["O", 0.5341, 0.1928, 0.7842], ["O", 0.9458, 0.0373, 0.2628], ["O", 0.7308, 0.1975, 0.3051], ["O", 0.0515, 0.3654, 0.7064], ["O", 0.2769, 0.1508, 0.1558], ["O", 0.6309, 0.9922, 0.7217], ["Hf", 0.2098, 0.2487, 0.0128], ["Si", 0.2929, 0.6709, 0.428], ["Hf", 0.3308, 0.2729, 0.2778], ["Hf", 0.958, 0.0783, 0.966], ["O", 0.8605, 0.2026, 0.0352], ["O", 0.1323, 0.0273, 0.7041], ["Si", 0.7385, 0.2297, 0.9725], ["O", 0.7963, 0.7515, 0.7536], ["O", 0.5071, 0.0923, 0.0305], ["Hf", 0.8015, 0.8403, 0.9056], ["Si", 0.3464, 0.4421, 0.5262], ["O", 0.6308, 0.8806, 0.5161], ["O", 0.5709, 0.6958, 0.0885], ["O", 0.6375, 0.9021, 0.165], ["O", 0.4359, 0.944, 0.6035], ["O", 0.5585, 0.7315, 0.3152], ["O", 0.7631, 0.7007, 0.2273], ["Si", 0.6364, 0.3821, 0.5161], ["O", 0.8001, 0.4857, 0.0202], ["Si", 0.0574, 0.4408, 0.8313], ["O", 0.3995, 0.2842, 0.9757], ["Si", 0.5651, 0.8345, 0.057], ["Si", 0.2091, 0.0179, 0.8252], ["O", 0.9124, 0.874, 0.5974], ["O", 0.2482, 0.0071, 0.4956], ["O", 0.0666, 0.1836, 0.0856], ["O", 0.5508, 0.3334, 0.4069], ["Si", 0.5019, 0.2267, 0.0633], ["Si", 0.1573, 0.1115, 0.4852], ["O", 0.3209, 0.7099, 0.8211], ["O", 0.1826, 0.2196, 0.5723], ["O", 0.3121, 0.3799, 0.4057], ["O", 0.2771, 0.5893, 0.9946], ["Si", 0.3655, 0.9384, 0.4759], ["O", 0.5992, 0.5048, 0.5652], ["O", 0.1704, 0.9112, 0.264], ["O", 0.9299, 0.9403, 0.8387], ["O", 0.673, 0.2915, 0.6183], ["O", 0.7626, 0.9545, 0.3483], ["O", 0.1865, 0.1697, 0.3563], ["O", 0.6231, 0.8746, 0.9349], ["O", 0.3958, 0.4912, 0.8263], ["O", 0.0225, 0.0701, 0.4966], ["Hf", 0.8561, 0.115, 0.3981], ["O", 0.8406, 0.4449, 0.2559], ["O", 0.7529, 0.4049, 0.4379], ["Hf", 0.5921, 0.8988, 0.3486], ["Si", 0.2934, 0.5753, 0.8533], ["Hf", 0.0775, 0.5631, 0.5811], ["O", 0.8391, 0.9603, 0.0422], ["O", 0.1579, 0.5415, 0.7934], ["O", 0.0402, 0.547, 0.1526], ["O", 0.9382, 0.2767, 0.4022], ["O", 0.6971, 0.1116, 0.9012], ["O", 0.422, 0.3638, 0.6187], ["Hf", 0.2845, 0.7854, 0.9682], ["Si", 0.7941, 0.4643, 0.8828], ["Hf", 0.2054, 0.5552, 0.1521], ["O", 0.1493, 0.1147, 0.9073], ["O", 0.2542, 0.3805, 0.1607], ["O", 0.2768, 0.6237, 0.2956], ["O", 0.0661, 0.9545, 0.0759], ["O", 0.972, 0.4972, 0.4606], ["O", 0.9736, 0.7817, 0.2053], ["O", 0.8973, 0.1472, 0.7899], ["O", 0.4286, 0.8663, 0.0301], ["O", 0.9268, 0.485, 0.8369], ["O", 0.1752, 0.7452, 0.1007], ["Hf", 0.7258, 0.1617, 0.7185], ["Hf", 0.1168, 0.0725, 0.2154], ["Hf", 0.5232, 0.0348, 0.8696], ["Si", 0.1762, 0.3182, 0.6646], ["O", 0.1122, 0.3798, 0.9457], ["O", 0.2572, 0.2855, 0.7791], ["O", 0.2183, 0.4406, 0.5952], ["O", 0.1675, 0.665, 0.4868], ["O", 0.4493, 0.9923, 0.3769], ["O", 0.8513, 0.7172, 0.0077], ["Hf", 0.6558, 0.3486, 0.2701], ["Hf", 0.4265, 0.3252, 0.7879], ["O", 0.6383, 0.2822, 0.0545], ["O", 0.7518, 0.3242, 0.8629], ["Hf", 0.8333, 0.894, 0.2039], ["O", 0.3506, 0.0352, 0.8266], ["Si", 0.8763, 0.7454, 0.639], ["Si", 0.0957, 0.8402, 0.1622], ["O", 0.9923, 0.6706, 0.6678], ["O", 0.488, 0.2678, 0.1976], ["O", 0.7831, 0.6689, 0.5574], ["O", 0.3755, 0.5799, 0.5066]]}, "run_times": ["r²SCAN and HSE06 on the channel in our DFT code, 2 runs (3 to 12 atoms): 8 to 30 s each on 16 vCPUs (AMD EPYC, Intel Xeon).", "melt, quench and vibrations of the glass with PET-MAD, 6 runs (108 atoms): 848 to 2,033 s each on 4 vCPUs (AMD EPYC, Intel Xeon).", "r²SCAN relaxation of the glass in our DFT code, 6 runs (108 atoms): 125 to 521 s each on 16 vCPUs (AMD EPYC, Intel Xeon).", "levels of the glass in our DFT code, once with HSE06 and twice with dielectric-dependent PBE0, 6 runs (108 atoms): 339 to 556 s each on 16 vCPUs (AMD EPYC).", "melt and quench of the film with PET-MAD, 16 runs (132 atoms): 2,265 to 6,632 s each on 4 vCPUs (AMD EPYC).", "relaxation of the sheet on the film with PET-MAD and D3, 16 runs (168 atoms): 445 to 713 s each on 4 vCPUs (AMD EPYC).", "r²SCAN+rVV10 relaxation of the stack in our DFT code, 16 runs (168 atoms): 83 to 135 s each on 16 vCPUs (AMD EPYC, Intel Xeon)."]}